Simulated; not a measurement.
{"formula": "MgVO2", "space_group": "R-3m", "property": "electronic permittivity and Born charges", "method": {"name": "HSE06 perturbation theory, with the ions held, on the structure from r²SCAN+U (U = 1 eV on V), in its magnetic order and averaged over that order's domains", "program": "dft", "known_error": "In our tests of HSE06 on 15 magnetic insulators, beside four in which it gave no value or didn't finish, the electronic permittivity was typically 6% from the measured one, and no crystal's mean error was much over 10%, except in two compounds of Eu, whose values were 20 and 51% too high."}, "notes": ["The indices and the reflectance, at normal incidence, hold well below the gap and above the vibrations, and the polarisability is by Clausius and Mossotti's relation. A single permittivity is a mean over directions, and the single index and the reflectance follow from the mean electronic permittivity. The principal indices are listed lowest first, and the birefringence is their spread.", "Tensors have x along a and y in the plane of a and b, and a Born tensor is that of the atom at its site's listed position, with a row for each direction of the field.", "The structure's stability wasn't tested in HSE06.", "The remaining notes are on the crystal's structure and ground state.", "In our tests on oxides, the gap in r²SCAN with a U missed measured ones by 0.5 eV on average, and was about as often too wide as too narrow.", "r²SCAN+U can choose the wrong magnetic order, or give one to a crystal that really has none."], "caution": "The crystal's structure or ground state is in some doubt; see the notes after the results.", "structure": {"cell": {"a": 2.988, "c": 14.992}, "sites": [["Mg", "3a", 0, 0, 0], ["V", "3b", 0, 0, 0.5], ["O", "6c", 0, 0, 0.2543]], "relaxed_in": "r²SCAN+U (U = 1 eV on V)", "starting_structure": "a calculated one from the Open Quantum Materials Database"}, "values": {"electronic_permittivity": 4.11, "refractive_index": 2.03, "principal_refractive_indices": [1.917, 2.079, 2.079], "birefringence": 0.162, "reflectance_below_the_gap": 0.115, "electronic_polarisability_Å3_per_formula_unit": 4.69, "electronic_permittivity_tensor": [[4.32, 0, 0], [0, 4.32, 0], [0, 0, 3.67]], "born_charges_e": [{"site": "Mg", "mean": 2.22, "tensor": [[2.06, 0, 0], [0, 2.06, 0], [0, 0, 2.55]]}, {"site": "V", "mean": 1.77, "tensor": [[1.87, 0, 0], [0, 1.87, 0], [0, 0, 1.55]]}, {"site": "O", "mean": -2.0, "tensor": [[-1.97, 0, 0], [0, -1.97, 0], [0, 0, -2.05]]}]}, "ground_state": {"method": "r²SCAN+U", "program": "dft", "energy_above_hull_meV_per_atom": 0, "magnetic_order": "antiferromagnetic"}, "notes_on_the_results": {"notes": ["The remaining notes are on the crystal's structure and ground state.", "The lowest calculated mixture of competing phases rests on the fitted energy of V, with which that metal's compounds are usually off by 0.1 eV for each of its atoms, and seldom by over 0.3. Alloys and other metal-rich compounds of V are left out in r²SCAN+U, and one of them might lower the mixture.", "A non-collinear magnetic order, of which none was calculated, is likely to be lower.", "In its magnetic order, a distortion strains the crystal by up to 0.5% and shifts atoms by up to 0.05 Å, which is averaged out in the structure that is given."]}, "run_times": {"this_property": ["HSE06 single point (16 atoms, 36 k-points, spin-polarised): 77 s on 16 vCPUs (AMD EPYC).", "HSE06 DFPT permittivity and Born charges with their ground state (16 atoms, 36 k-points, spin-polarised): 15 min on 16 vCPUs (Intel Xeon).", "Together these used 4.4 vCPU-hours."]}}